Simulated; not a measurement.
{"formula": "In3GaN4", "space_group": "Cm", "property": "point defect", "of": {"defect": "Dy on In's site", "site": ["In", "2a", 0.2441, 0, 0.9068]}, "method": {"name": "HSE06 supercell at one k-point, with the atoms relaxed from where r²SCAN left them after a search in PBEsol, and corrected for its size, with r²SCAN's changes of energy in a larger supercell of 144 atoms, with the 4f electrons of Dy held in the core, as many as Dy³⁺ has", "program": "VASP 6.6.1, with our DFT code for the band gap and the permittivities, and pydefect 0.10.1 for the correction", "known_error": "This sort of defect wasn't checked systematically, but donors' levels deeper than 0.1 eV were 0.3 eV from measured ones on average, and anion vacancies' 0.5 eV; any level at which the 4f shell of Dy gains or loses an electron is missing, and so is any charge that needs one; those tests had no larger supercell and no relaxation in the hybrid."}, "notes": ["The 4f electrons of Dy are held in the core, so any band edge, level or trapping that they would bring is left out.", "An electron that might trap itself beside it wasn't sought. Only the nearest neighbours are listed, so longer bonds may be left out. An element's sites are numbered in the order in which the structure lists them."], "caution": "The crystal's structure or ground state is in some doubt; see the notes after the results.", "values": {"host_band_gap_eV": 1.02, "stable_charges": [0], "transition_levels": []}, "structure": {"cell": {"a": 12.681, "b": 3.449, "c": 5.992, "beta": 117.93}, "sites": [["In", "2a", 0, 0, 0], ["In", "2a", 0.2441, 0, 0.9068], ["In", "2a", 0.4888, 0, 0.4893], ["Ga", "2a", 0.7457, 0, 0.4176], ["N", "2a", 0.1947, 0, 0.2137], ["N", "2a", 0.4337, 0, 0.0975], ["N", "2a", 0.6827, 0, 0.6624], ["N", "2a", 0.9213, 0, 0.5933]], "relaxed_in": "r²SCAN", "starting_structure": "an ordered model of a disordered alloy, made by putting other elements into a structure from the Materials Project or the Crystallography Open Database and relaxing it with the learned potential PET-OMat"}, "ground_state": {"method": "r²SCAN", "program": "our DFT code", "energy_above_hull_meV_per_atom": 47, "magnetic_order": "none"}, "notes_on_the_results": {"notes": ["Charges from +2 to −2 were calculated, in a supercell of 72 atoms whose images lie 10.3 Å apart. There, at one mean-value k-point, away from Γ, VASP relaxed 70 defect structures with PBEsol, and then, with r²SCAN, the best at each charge that the defect held. A relaxation stops, often at its first step in the second functional, once it is predicted to gain under 4 meV more in the first or 8 meV in the second, and that gain is counted. One that runs out of steps may have up to 50 meV left. The size correction (after Kumagai and Oba) uses a static permittivity of 11.9 to 13.2 by axis, from our DFT code's perturbation theory with r²SCAN. That functional gives this crystal a direct gap of only 0.33 eV, so the permittivity is a rough one, from a coarse k-mesh that avoids the points of high symmetry. Each of three sites of In had its own search through the charges. The numbers here are for the site In2, on which the defect costs least in r²SCAN, to within 0.1 eV, in mid-gap.", "VASP then relaxed the perfect cell and two of the defect's structures in HSE06, on the same lattice. The perfect cell's atoms moved by up to 0.01 Å, which gained 0.01 eV, and the defect's structures were given the same moves beforehand. The valence-band top is the perfect cell's highest level, moved by r²SCAN's step from its k-point to the true top. The gap of 1.02 eV is HSE06's by our DFT code on r²SCAN's structure, plus the 0.01 eV by which relaxing widened it at the cell's k-point.", "With r²SCAN, VASP also relaxed the states that are stable or nearly so in a larger supercell, of 144 atoms whose images lie 13.2 Å apart, and corrected them likewise. That changed their energies by −0.01 eV at 0. HSE06 wasn't run in that cell, and its energies at those charges are given the same changes.", "The defect is neutral at every Fermi level, with no level found in the gap. No positive state was found to be stable in the gap. No negative state was found to be stable in the gap.", "Counting from the valence-band top, the study from r²SCAN's energies, in HSE06's gap of 1.01 eV on r²SCAN's structure, has no level in the gap.", "At a charge of 0, it has 4 N at 2.18 to 2.26 Å, where In had 4 N at 2.12 to 2.20 Å.", "The defect's own relaxation in HSE06 gained 0.06 eV at +2 and 0.01 eV at 0.", "The levels on the other sites are only for information, and are from r²SCAN's energies in the first supercell, counted from HSE06's valence-band top. On In3 it costs 0.03 eV more in mid-gap, and has no level in the gap. On In1 it costs 0.06 eV more in mid-gap, and has no level in the gap.", "The remaining notes are on the crystal's structure and ground state.", "Another structure of this formula, one from the Materials Project in space group P6_3mc, lies 26 meV per atom below the crystal.", "In r²SCAN, a gap as narrow as this crystal's is often half the real one, or less."]}, "run_times": {"this_property": ["Our DFT code, r²SCAN single point (8 atoms, 80 k-points): 6 s on 4 vCPUs (Intel Xeon 6975P-C).", "Our DFT code, HSE06 single point with band energies (8 atoms, 135 k-points, bands at 1 k-point): 65 s on 16 vCPUs (AMD EPYC).", "Our DFT code, r²SCAN single point with band energies (8 atoms, 225 k-points, bands at 4 k-points): 16 s on 4 vCPUs (Intel Xeon).", "Our DFT code, r²SCAN DFPT permittivity and Born charges with their ground state (8 atoms, 80 k-points): 64 s on 16 vCPUs (AMD EPYC).", "Our DFT code, r²SCAN DFPT Γ-point phonons with their ground state (8 atoms, 80 k-points): 5.4 min on 16 vCPUs (AMD EPYC).", "pydefect, finite-size charge corrections, 75 runs: 2 to 4 s each on 4 vCPUs, summing to 2.7 min.", "Its runs, timed or not, include those on the perfect crystal, and the semilocal search for the defect's structures."]}}